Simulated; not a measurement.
{"formula": "(H3O)2H2P2O6", "space_group": "Pccn", "property": "spin–orbit splittings at the band edges", "method": {"name": "r²SCAN with spin–orbit coupling", "program": "dft", "known_error": "In our tests on 11 semiconductors with no atom heavier than tellurium, r²SCAN's split-off energies were typically 5% under the measured ones (in Carrier and Wei, arXiv:cond-mat/0403409), while its gaps are usually too narrow, and its spin splittings have had only one test against measurement (Sakano et al., arXiv:1205.3005)."}, "notes": ["The bands, and so the gap, were made self-consistent with spin–orbit coupling, with no atom moved.", "The crystal has an inversion, which with time reversal keeps every level twofold, so no band's spins are split.", "Coordinates of k are in the reciprocal axes of the conventional cell.", "The remaining notes are on the crystal's structure and ground state.", "In a crystal of molecules, the gap in r²SCAN+rVV10 was typically 35 to 45% narrower than by G₀W₀ in our tests."], "values": {"r²SCAN_gap_without_the_coupling_eV": 6.45, "r²SCAN_gap_with_the_coupling_eV": 6.45, "valence_top_at": "near k = (0.5, 0.29, 0)", "conduction_bottom_at": "Γ", "valence_spin_splitting_meV": 0, "valence_spin_splitting_coefficient_α_eV_Å": 0, "conduction_spin_splitting_meV": 0, "conduction_spin_splitting_coefficient_α_eV_Å": 0}, "structure": {"cell": {"a": 6.407, "b": 11.337, "c": 9.377}, "sites": [["H", "8e", 0.0058, 0.2229, 0.0748], ["H", "8e", 0.1297, 0.0975, 0.4203], ["H", "8e", 0.147, 0.0523, 0.8562], ["H", "8e", 0.146, 0.531, 0.8362], ["P", "8e", 0.0808, 0.7387, 0.7046], ["O", "8e", -0.0042, 0.7095, 0.0671], ["O", "8e", -0.0045, 0.6825, 0.3288], ["O", "8e", 0.036, 0.6085, 0.7264], ["O", "8e", 0.2207, 0.0239, 0.4061]], "relaxed_in": "r²SCAN+rVV10", "starting_structure": "a measured one from the Crystallography Open Database"}, "ground_state": {"method": "r²SCAN+rVV10", "program": "dft", "energy_above_hull_meV_per_atom": 39, "magnetic_order": "none"}, "notes_on_the_results": {"notes": ["Without the coupling, the conduction edge at Γ has three levels within 196 meV. With it, the second pair of levels there lies 165 meV higher than the first, and the third 196 meV higher. The closest fit to one threefold level has a split-off energy of under 1 meV. That doesn't count as a value, since unrelated levels can fit so small an energy by chance.", "Without the coupling, the valence edge isn't a threefold level that lies clear of the other bands, so it gets no split-off energy.", "The remaining notes are on the crystal's structure and ground state.", "Its volume ends 6% smaller than in the measured structure from which it began. The calculation leaves out thermal and zero-point expansion."]}, "run_times": {"this_property": ["r²SCAN single point, 2 runs (72 atoms): 11 s (60 k-points) and 18 s (18 k-points) on 16 vCPUs.", "r²SCAN single point with band energies, 3 runs (72 atoms, 18 k-points): from 10 s (bands at 7 k-points) to 29 s (bands at 55 k-points) on 16 vCPUs, summing to 50 s.", "r²SCAN+SOC single point with band energies (72 atoms, 18 k-points, with a search for the band edges over many further k-points): 23 s on 16 vCPUs (AMD EPYC).", "Together these used 27 vCPU-minutes."]}}